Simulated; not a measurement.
{"formula": "Y6WO12", "space_group": "R-3", "property": "Seebeck coefficient against doping and temperature", "of": {"carriers": "electrons"}, "method": {"name": "Boltzmann equation at a constant relaxation time, on r²SCAN's bands with spin–orbit coupling", "program": "The DFT code and BoltzTraP2 26.3.1", "known_error": "In our only tests with gaps over 1 eV in r²SCAN, on three oxides and TiCoSb, whose gaps reach 2.2 eV, it fell short of all 14 measured coefficients, typically by a third."}, "notes": ["BoltzTraP2 interpolated the bands from 144 k-points that symmetry leaves distinct, and misses further points near the edges by about 1 meV.", "Each mass is that of one parabolic band with as many electrons and the same conductivity or Seebeck coefficient.", "The values without an axis are for grains of all orientations side by side.", "While one sign of carrier conducts, the coefficient depends on how the relaxation time changes with energy, and not on its length. The second set of values has scattering in proportion to the density of states, which in doped crystals missed measurements by more, nearly always falling short, and sometimes had the wrong sign.", "The highest power factor is sought among the dopings of 10¹⁷ to 10²¹ per cm³ that give the coefficient the carriers' own sign, and leave the Fermi level within 0.5 eV of the gap.", "Doping only moves the Fermi level in the static crystal's bands, which is crude at 10²¹ per cm³. Phonon drag and polarons are left out, and whether the crystal can be so doped or so heated isn't calculated.", "The remaining notes are on the crystal's structure and ground state.", "In a wide-gap oxide of Ti, V, Nb, Ta, Mo or W, the gap in r²SCAN is typically 0 to 15% below the measured edge of absorption, by our tests."], "caution": "Some of these results are doubtful; see the notes after them.", "structure": {"cell": {"a": 9.762, "c": 9.323}, "sites": [["Y", "18f", 0.0419, 0.2546, 0.6439], ["W", "3a", 0, 0, 0], ["O", "18f", 0.0318, 0.2234, 0.4002], ["O", "18f", 0.0377, 0.1825, 0.8878]], "relaxed_in": "r²SCAN", "starting_structure": "a measured one from the Crystallography Open Database"}, "values": {"net_doping_per_cm3": [1e+18, 1e+19, 1e+20, 1e+21], "seebeck_coefficient_microvolt_per_K": {"300 K": [-747, -548, -349, -142], "600 K": [-773, -575, -376, -171], "900 K": [-793, -595, -396, -194]}, "seebeck_coefficient_with_scattering_by_density_of_states_microvolt_per_K": {"300 K": [-733, -534, -335, -129], "600 K": [-770, -572, -373, -170], "900 K": [-795, -596, -398, -196]}, "seebeck_coefficient_by_axis_microvolt_per_K": {"a": {"300 K": [-754, -556, -357, -150], "600 K": [-778, -580, -380, -176], "900 K": [-795, -597, -398, -195]}, "c": {"300 K": [-742, -543, -344, -136], "600 K": [-770, -571, -372, -168], "900 K": [-792, -594, -395, -192]}}, "conductivity_over_relaxation_time_1e18_per_ohm_m_s": {"300 K": [0.0015, 0.015, 0.15, 1.3], "600 K": [0.00075, 0.0075, 0.074, 0.64], "900 K": [0.00049, 0.0049, 0.048, 0.43]}, "conductivity_over_relaxation_time_by_axis_1e18_per_ohm_m_s": {"a": {"300 K": [0.00094, 0.0094, 0.093, 0.8], "600 K": [0.00049, 0.0049, 0.048, 0.42], "900 K": [0.00032, 0.0032, 0.032, 0.29]}, "c": {"300 K": [0.0027, 0.027, 0.26, 2.2], "600 K": [0.0013, 0.013, 0.13, 1.1], "900 K": [0.00082, 0.0082, 0.081, 0.72]}}, "fermi_level_above_the_conduction_band_bottom_eV": {"300 K": [-0.19, -0.14, -0.08, -0.01], "600 K": [-0.42, -0.31, -0.19, -0.06], "900 K": [-0.66, -0.48, -0.3, -0.12]}, "conductivity_mass_in_electron_masses": {"300 K": [19, 19, 19, 22], "600 K": [38, 38, 38, 44], "900 K": [58, 58, 58, 65]}, "seebeck_mass_in_electron_masses": {"300 K": [7.1, 7.1, 7.0, 5.6], "600 K": [4.4, 4.4, 4.3, 3.7], "900 K": [3.4, 3.4, 3.4, 3.0]}, "highest_power_factor_over_relaxation_time_1e10_W_per_m_K2_s": {"300 K": 3.0, "600 K": 2.0, "900 K": 1.6}, "doping_at_that_power_factor_per_cm3": {"300 K": 5e+20, "600 K": 7e+20, "900 K": 9e+20}, "seebeck_coefficient_at_that_power_factor_microvolt_per_K": {"300 K": -203, "600 K": -203, "900 K": -204}, "gap_of_these_bands_eV": 3.39}, "ground_state": {"method": "r²SCAN", "program": "dft", "energy_above_hull_meV_per_atom": 0, "magnetic_order": "none"}, "notes_on_the_results": {"notes": ["The electrons are so heavy that they may hop rather than move in bands, which the calculation assumes.", "The bands have a gap of 3.39 eV, against a gap of 3.49 eV without spin–orbit coupling.", "Within 0.3 eV of their bottom, the conduction bands have minima at the zone-boundary point k = (0.5, 0.5, 0) (one valley), at Γ (one valley, 0.16 eV higher) and at the zone-boundary point k = (0, 1, 0.5) (one valley, 0.18 eV higher). Here k is in the reciprocal axes of the conventional cell. Valleys with a barrier of under 15 meV between them count as one."]}, "run_times": {"this_property": ["r²SCAN+SOC single point with band energies, 2 runs (19 atoms, 54 k-points): 73 s (bands at 32 k-points) and 5.2 min (bands at 152 k-points) on 16 vCPUs.", "BoltzTraP2, band interpolation and Boltzmann transport (19 atoms, 15 bands, 144 irreducible k-points): 4 s on 4 vCPUs (Intel Xeon).", "BoltzTraP2, band interpolation and search for valleys (19 atoms, 15 bands, 144 irreducible k-points): 2 s on 4 vCPUs (Intel Xeon).", "Together these used 1.7 vCPU-hours."]}}